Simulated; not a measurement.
{"formula": "C17H17N3", "space_group": "P-1", "property": "Bader charges", "method": {"name": "r²SCAN+rVV10, with Bader's analysis of the density", "program": "our DFT code", "known_error": "In our tests on over 100 crystals, our DFT code's and VASP's mean charges of an element differed by 0.01 e in the median, and by about 0.3 e at most, in perchlorates, where our DFT code's match a calculation with all the electrons."}, "notes": ["Sites are numbered by element in the order of the structure's list, and are given only where an element's atoms differ by 0.05 e or more.", "A Bader charge is not an oxidation state: in a salt it's usually smaller, and in an alloy it also counts how the atoms share the space.", "Our own script averages the atoms' charges, and gives any maximum of the density on a bond between two like atoms of a non-metal or metalloid to those atoms.", "The remaining notes are on the crystal's structure and ground state.", "In a crystal of molecules, the gap in r²SCAN+rVV10 was typically 35 to 45% narrower than by G₀W₀ in our tests."], "structure": {"cell": {"a": 5.549, "b": 8.753, "c": 14.334, "alpha": 103.15, "beta": 98.75, "gamma": 94.24}, "sites": [["C", "2i", 0.0106, 0.487, 0.3076], ["C", "2i", 0.0554, 0.6058, 0.3995], ["C", "2i", 0.0775, 0.1818, 0.4871], ["C", "2i", 0.1221, 0.2948, 0.5749], ["C", "2i", 0.1439, 0.8332, 0.5764], ["C", "2i", 0.1751, 0.3732, 0.9377], ["C", "2i", 0.2102, 0.5869, 0.7482], ["C", "2i", 0.2411, 0.087, 0.9149], ["C", "2i", 0.278, 0.6223, 0.4631], ["C", "2i", 0.2577, 0.8761, 0.2814], ["C", "2i", 0.2931, 0.2322, 0.8929], ["C", "2i", 0.3214, 0.7347, 0.5512], ["C", "2i", 0.3089, 0.8015, 0.9028], ["C", "2i", 0.3569, 0.9572, 0.877], ["C", "2i", 0.4587, 0.2429, 0.83], ["C", "2i", 0.4274, 0.8872, 0.2108], ["C", "2i", 0.4774, 0.029, 0.1853], ["H", "2i", -0.0034, 0.3782, 0.8944], ["H", "2i", 0.1158, 0.0774, 0.965], ["H", "2i", 0.2889, 0.4831, 0.943], ["H", "2i", 0.1384, 0.9701, 0.2861], ["H", "2i", 0.1792, 0.9217, 0.6449], ["H", "2i", 0.2147, 0.1036, 0.4689], ["H", "2i", 0.1432, 0.763, 0.2613], ["H", "2i", 0.2248, 0.8148, 0.9678], ["H", "2i", 0.144, 0.3694, 1.0106], ["H", "2i", 0.2936, 0.3044, 0.6248], ["H", "2i", 0.3992, 0.5787, 0.7389], ["H", "2i", 0.3616, 0.8861, 0.3544], ["H", "2i", 0.4152, 0.5456, 0.4427], ["H", "2i", 0.3827, 0.1294, 0.213], ["H", "2i", 0.4939, 0.7447, 0.6006], ["H", "2i", 0.4801, 0.7498, 0.9155], ["H", "2i", 0.503, 0.3555, 0.8129], ["N", "2i", 0.0975, 0.3227, 0.1815], ["N", "2i", 0.1466, 0.6865, 0.8245], ["N", "2i", 0.1938, 0.4281, 0.2617]], "relaxed_in": "r²SCAN+rVV10", "starting_structure": "a measured one from the Crystallography Open Database"}, "values": {"mean_charges_e": {"C": 0.05, "H": 0.05, "N": -0.55}, "charges_of_unlike_sites_e": {"C1": 0.47, "C2": 0.01, "C3": -0.03, "C4": -0.04, "C5": -0.04, "C6": -0.02, "C7": 0.38, "C8": -0.04, "C9": -0.03, "C10": -0.01, "C11": -0.01, "C12": -0.04, "C13": 0.35, "C14": -0.03, "C15": -0.06, "C16": -0.02, "C17": -0.06, "H1": 0.03, "H2": 0.03, "H3": 0.01, "H4": 0.02, "H5": 0.05, "H6": 0.05, "H7": 0.03, "H8": 0.07, "H9": 0.04, "H10": 0.05, "H11": 0.18, "H12": 0.03, "H13": 0.06, "H14": 0.07, "H15": 0.05, "H16": 0.08, "H17": 0.04, "N1": -0.13, "N2": -0.86, "N3": -0.66}, "mean_basin_volumes_Å3": {"C": 10.5, "H": 6.7, "N": 13.1}}, "ground_state": {"method": "r²SCAN+rVV10", "program": "our DFT code", "energy_above_hull_meV_per_atom": 179, "magnetic_order": "none"}, "notes_on_the_results": {"notes": ["The remaining notes are on the crystal's structure and ground state.", "Its volume ends 8% smaller than in the measured structure from which it began. The calculation leaves out thermal and zero-point expansion."]}, "run_times": {"this_property": ["Our DFT code, r²SCAN+rVV10 single point with Bader charges (74 atoms, 80 k-points): 27 s on 16 vCPUs (AMD EPYC)."]}}